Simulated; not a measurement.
{"formula": "BaMnO(BO3)", "space_group": "Pnma", "property": "relaxed structure and formation energy", "method": {"name": "r²SCAN+U (U = 1.7 eV on Mn)", "program": "dft", "known_error": "On oxides and halides with a U in our tests, it missed measured formation enthalpies by 0.03 eV per atom and volumes by 1% on average. Its competing phases and elements may have used any of our builds. Put on one zero, their energies agreed within 0.13 meV per atom in nine of ten, but about one magnetic run in fifty ended in another state."}, "notes": ["A learned potential took the relaxation's first steps, and DFT finished it. No distortion of lower symmetry was looked for, except any that an order of spins or orbitals brings, so the crystal may be unstable against one.", "The hull is built from a list of measured and predicted phases of these elements, in the same method. Most of those were relaxed by a learned potential and then loosely by DFT, which in a few left the potential's cell as it was.", "The energies of the metals with a U, and of O₂, F₂ and Cl₂, each have a shift that is fitted to measured formation enthalpies.", "A label such as O1 counts that element's sites, in the structure's order.", "The formation energy is relative to bcc Ba, Mn's fitted energy, α-rhombohedral B and O₂'s fitted energy.", "Our list of phases has no other structure of this formula, so none was compared.", "In our tests on oxides, the gap in r²SCAN with a U missed measured ones by 0.5 eV on average, and was about as often too wide as too narrow.", "r²SCAN+U can choose the wrong magnetic order, or give one to a crystal that really has none."], "caution": "Some of these results are doubtful; see the notes after them.", "values": {"formation_energy_eV_per_atom": -2.718, "energy_above_hull_meV_per_atom": 0, "band_gap_eV": 1.98, "gap_is_direct": true, "least_direct_gap_eV": 1.98, "density_g_per_cm3": 4.96, "volume_Å3_per_atom": 12.76, "magnetic_order": "ferromagnetic", "kind_of_order_is_decided_in_this_method": false, "net_moment_μB_per_formula_unit": 4.0, "dimensions_of_bonding": 3, "is_polar": false, "nearest_neighbours_Å": {"B–O": 1.37, "Mn–O": 1.87, "Ba–O": 2.55}, "neighbours": {"Ba": "7 O at 2.55 to 2.86 Å [4 more O at 3.45 to 3.51 Å]", "Mn": "6 O (2 at 1.87, 2 at 1.98 and 2 at 2.42 Å) [MnO₆ octahedron, uneven bonds, angles 83 to 97°]", "B": "3 O (1 at 1.37 and 2 at 1.39 Å)", "O1": "1 B at 1.37 Å, 2 Mn at 2.42 Å and 1 Ba at 2.75 Å", "O2": "2 Mn at 1.87 Å (111° apart) and 2 Ba at 2.55 and 2.57 Å", "O3": "1 B at 1.39 Å, 1 Mn at 1.98 Å (B–O–Mn 125°) and 2 Ba at 2.79 and 2.86 Å"}, "shortest_distances_of_other_pairs_Å": {"Mn–Mn": 3.07, "Ba–Mn": 3.67, "Ba–Ba": 3.87}, "lowest_mixture_of_other_formulas": [{"formula": "BaB2O4", "space_group": "P2_1/c", "share_of_atoms": 0.333, "formation_energy_eV_per_atom": -2.987, "structure_is_from": "our own calculations"}, {"formula": "Ba2Mn(BO3)2", "space_group": "C2/m", "share_of_atoms": 0.262, "formation_energy_eV_per_atom": -2.898, "structure_is_from": "OQMD"}, {"formula": "BaMnO3", "space_group": "P6_3/mmc", "share_of_atoms": 0.238, "formation_energy_eV_per_atom": -2.539, "structure_is_from": "the Materials Project"}, {"formula": "Mn3O4", "space_group": "I4_1/amd", "share_of_atoms": 0.167, "formation_energy_eV_per_atom": -2.061}], "energy_above_that_mixture_meV_per_atom": -16}, "structure": {"cell": {"a": 6.45, "b": 6.137, "c": 9.028}, "sites": [["Ba", "4c", 0.0111, 0.25, 0.3693], ["Mn", "4a", 0, 0, 0], ["B", "4c", 0.2876, 0.25, 0.7414], ["O", "4c", 0.2477, 0.25, 0.8909], ["O", "4c", 0.406, 0.25, 0.4035], ["O", "8d", 0.1924, 0.5532, 0.1666]], "relaxed_in": "r²SCAN+U (U = 1.7 eV on Mn)", "before_relaxation": {"source": "a guess, made by putting other elements into another crystal's structure, and relaxing or resizing it with learned potentials", "space_group": "Pnma", "cell": {"a": 6.475, "b": 6.122, "c": 9.073}, "sites": [["Ba", "4c", 0.0088, 0.25, 0.3669], ["Mn", "4a", 0, 0, 0], ["B", "4c", 0.2976, 0.25, 0.7445], ["O", "4c", 0.2644, 0.25, 0.8936], ["O", "4c", 0.4057, 0.25, 0.4068], ["O", "8d", 0.1849, 0.5525, 0.1688]]}}, "notes_on_the_results": {"notes": ["Through its 7 O, Ba shares faces with 2 Ba, edges with 4 Mn, and corners with 2 Mn and 5 B. Through its 6 O, Mn shares edges with 4 Ba and 2 Mn, and corners with 2 Ba and 4 B. Through its 3 O, B shares corners with 5 Ba and 4 Mn.", "The BaB₂O₄ in the mixture lies 8 meV per atom below a measured form, which is in space group R3c (COD 2015570).", "The magnetic order is undecided, since the lowest states are too close to rank with confidence.", "The gap depends on the order: in r²SCAN+U and on the same k-points, another state, with opposed spins and no net moment, has a gap that is 0.19 eV wider.", "Occupations of the d shells' natural orbitals, out of 1 for each spin, with U = 1.7 eV on Mn: Mn, majority 1.00 × 2, 0.99, 0.98, 0.47 and minority 0.26, 0.12, 0.10, 0.07, 0.04.", "The electrons with a U may settle in several states, and this is the lowest that a search found in this cell.", "The band gap is direct, at Γ. Both edges of the gap belong to the majority spin."]}, "run_times": {"relaxation_and_ground_state": ["The learned potential PET-OMat, first guess at the structure, which DFT may not use (28 atoms): 9 s on 4 vCPUs (AMD EPYC).", "r²SCAN+U single point, 10 runs (28 atoms, spin-polarised): from 15 s (18 k-points, light settings) to 29 s (24 k-points, light settings) on 4 vCPUs (AMD EPYC), summing to 3.9 min.", "r²SCAN+U single point, 14 runs (spin-polarised): from 10 s (28 atoms, 24 k-points, light settings) to 79 s (56 atoms, 48 k-points) on 16 vCPUs (AMD EPYC), summing to 5.9 min.", "r²SCAN+U search for the lowest filling of the orbitals, 2 runs (28 atoms, 8 k-points, spin-polarised, light settings): 16 to 18 s each on 4 vCPUs (AMD EPYC).", "r²SCAN+U relaxation (28 atoms, 24 k-points, spin-polarised, 7 steps): 27 s on 16 vCPUs (AMD EPYC).", "r²SCAN+U single point with band energies, 2 runs (28 atoms, 96 k-points, spin-polarised): 28 s (bands at 4 k-points) and 47 s (bands at 66 k-points) on 16 vCPUs (AMD EPYC).", "Together these used 2.3 vCPU-hours."]}}